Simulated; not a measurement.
{"formula": "Cu4Zr7S16", "space_group": "R3m", "property": "electric field gradients and quadrupole couplings", "method": {"name": "r²SCAN", "program": "dft", "known_error": "In our tests on 74 crystals, 83 quadrupole couplings of various elements lay typically 10% from the measured ones, and within 25% four times in five, though small ones can be far off."}, "notes": ["The gradients are for atoms at rest. Vzz is the tensor's principal value of largest size. A coupling is the size of eQVzz/h, for the isotope's tabulated quadrupole moment Q (Stone, IAEA, INDC(NDS)-0833, 2021). A site's number counts its element's sites in the structure's order.", "The remaining notes are on the crystal's structure and ground state.", "r²SCAN puts Cu's and Ag's filled d levels too high, so such a compound's gap is typically 0.6 to 1.1 eV too narrow, and can close."], "caution": "Some of these results are doubtful; see the notes after them.", "values": {"sites": {"Cu1": {"Vzz_1e21_V_per_m2": 2.1, "asymmetry": 0.0, "Vzz_axis": "along c (towards a neighbouring S)", "isotope": "63Cu", "quadrupole_coupling_size_MHz": 11.1, "highest_NQR_line_MHz": 5.57}, "Cu2": {"Vzz_1e21_V_per_m2": 1.14, "asymmetry": 0.0, "Vzz_axis": "along c (towards a neighbouring S)", "isotope": "63Cu", "quadrupole_coupling_size_MHz": 6.05, "highest_NQR_line_MHz": 3.02}, "Cu3": {"Vzz_1e21_V_per_m2": 4.96, "asymmetry": 0.0, "Vzz_axis": "along c", "isotope": "63Cu", "quadrupole_coupling_size_MHz": 26.4, "highest_NQR_line_MHz": 13.2}, "Cu4": {"Vzz_1e21_V_per_m2": 0.41, "asymmetry": 0.0, "Vzz_axis": "along c (towards a neighbouring S)", "isotope": "63Cu", "quadrupole_coupling_size_MHz": 2.19, "highest_NQR_line_MHz": 1.1}, "Zr1": {"Vzz_1e21_V_per_m2": 0.53, "asymmetry": 0.0, "isotope": "91Zr", "quadrupole_coupling_size_MHz": 2.27, "highest_NQR_line_MHz": 0.68}, "Zr2": {"Vzz_1e21_V_per_m2": -1.96, "asymmetry": 0.59, "isotope": "91Zr", "quadrupole_coupling_size_MHz": 8.33, "highest_NQR_line_MHz": 2.36}, "Zr3": {"Vzz_1e21_V_per_m2": 4.09, "asymmetry": 0.83, "isotope": "91Zr", "quadrupole_coupling_size_MHz": 17.4, "highest_NQR_line_MHz": 4.73}, "S1": {"Vzz_1e21_V_per_m2": 2.87, "asymmetry": 0.0, "isotope": "33S", "quadrupole_coupling_size_MHz": 4.82, "highest_NQR_line_MHz": 2.41}, "S2": {"Vzz_1e21_V_per_m2": 0.072, "asymmetry": 0.0, "isotope": "33S", "quadrupole_coupling_size_MHz": 0.121, "highest_NQR_line_MHz": 0.06}, "S3": {"Vzz_1e21_V_per_m2": 2.55, "asymmetry": 0.0, "isotope": "33S", "quadrupole_coupling_size_MHz": 4.28, "highest_NQR_line_MHz": 2.14}, "S4": {"Vzz_1e21_V_per_m2": 2.28, "asymmetry": 0.0, "isotope": "33S", "quadrupole_coupling_size_MHz": 3.83, "highest_NQR_line_MHz": 1.92}, "S5": {"Vzz_1e21_V_per_m2": 3.25, "asymmetry": 0.6, "isotope": "33S", "quadrupole_coupling_size_MHz": 5.45, "highest_NQR_line_MHz": 2.88}, "S6": {"Vzz_1e21_V_per_m2": 4.17, "asymmetry": 0.55, "isotope": "33S", "quadrupole_coupling_size_MHz": 7.0, "highest_NQR_line_MHz": 3.67}, "S7": {"Vzz_1e21_V_per_m2": 2.06, "asymmetry": 0.64, "isotope": "33S", "quadrupole_coupling_size_MHz": 3.46, "highest_NQR_line_MHz": 1.85}, "S8": {"Vzz_1e21_V_per_m2": -2.29, "asymmetry": 0.12, "isotope": "33S", "quadrupole_coupling_size_MHz": 3.84, "highest_NQR_line_MHz": 1.92}}}, "structure": {"cell": {"a": 7.424, "c": 35.788}, "sites": [["Cu", "3a", 0, 0, 0], ["Cu", "3a", 0, 0, 0.119], ["Cu", "3a", 0, 0, 0.2866], ["Cu", "3a", 0, 0, 0.6202], ["Zr", "3a", 0, 0, 0.8099], ["Zr", "9b", 0.1616, 0.8384, 0.3891], ["Zr", "9b", 0.1676, 0.8324, 0.8931], ["S", "3a", 0, 0, 0.1845], ["S", "3a", 0, 0, 0.4304], ["S", "3a", 0, 0, 0.6838], ["S", "3a", 0, 0, 0.9341], ["S", "9b", 0.1612, 0.8388, 0.7658], ["S", "9b", 0.1678, 0.8322, 0.2642], ["S", "9b", 0.1694, 0.8306, 0.0176], ["S", "9b", 0.1743, 0.8257, 0.5178]], "relaxed_in": "r²SCAN", "starting_structure": "a guess, made by putting other elements into another crystal's structure, and relaxing or resizing it with learned potentials"}, "ground_state": {"method": "r²SCAN", "program": "dft", "energy_above_hull_meV_per_atom": 0, "magnetic_order": "none"}, "notes_on_the_results": {"notes": ["By Löwdin's projections, Cu1's d orbitals hold 9.74 electrons, and dxy + dx²−y² − (dxz + dyz)/2 − dz² is 0.00, with z along the axis of Vzz; Cu2's d orbitals hold 9.76 electrons, and dxy + dx²−y² − (dxz + dyz)/2 − dz² is 0.00, with z along the axis of Vzz; Cu3's d orbitals hold 9.72 electrons, and dxy + dx²−y² − (dxz + dyz)/2 − dz² is −0.06, with z along the axis of Vzz. These counts move charge from anions to cations, so they compare only between sites with like neighbours, and to about 0.03 electron. A positive imbalance makes Vzz more positive, but uneven p orbitals, which aren't counted, often outweigh it.", "Where the asymmetry is near 1, Vzz's sign and axis say little."]}, "run_times": {"this_property": ["r²SCAN single point with electric field gradients (27 atoms, 108 k-points): 21 s on 16 vCPUs (AMD EPYC).", "r²SCAN single point (27 atoms, 108 k-points): 29 s on 16 vCPUs (AMD EPYC).", "Together these used 13 vCPU-minutes."]}}